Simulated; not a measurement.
{"formula": "Ru", "space_group": "P6_3/mmc", "property": "relaxed structure and ground state", "method": {"name": "optB88-vdW", "program": "VASP 6.6.1", "in_general": "The crystal is relaxed with density functional theory in VASP, a plane-wave PAW code, using optB88-vdW, a nonlocal van der Waals functional, with spin. DFT starts from a learned potential's guess (PET-MAD or PET-OMat) where that lies near the starting structure, and from the starting structure too where the guess goes far. A few collinear magnetic orders are tried wherever a moment survives, and the relaxation keeps the starting symmetry unless such an order lowers it. All this is at 0 K, for perfectly ordered crystals, without zero-point energy, spin–orbit coupling or a Hubbard U. VASP gives the energies, forces and stresses, and our own optimiser moves the atoms and the cell, with the stress corrected for the finite cutoff."}, "values": {"volume_Å3_per_atom": 13.81, "density_g_per_cm3": 12.16, "formation_energy_eV_per_atom": 0.0, "band_gap_eV": 0.0, "magnetic_order": "none"}, "structure": {"cell": {"a": 2.724, "c": 4.295}, "sites": [["Ru", "2c", "1/3", "2/3", 0.25]], "relaxed_in": "optB88-vdW", "starting_structure": "a measured one from the Crystallography Open Database", "before_relaxation": {"space_group": "P6_3/mmc", "cell": {"a": 2.706, "c": 4.282}, "sites": [["Ru", "2c", "1/3", "2/3", 0.25]]}}, "measured": ["Measured at an unlisted temperature: a = 2.706 Å and c = 4.282 Å (Zapiski Vserossijskogo Mineralogicheskogo Obshchestva 127, 41, 1998; COD 9017842). The relaxed volume is 1.6% larger."], "notes_on_the_results": {"notes": ["Relaxed Ru: space group P6_3/mmc, 2 atoms in the primitive cell, 13.81 Å³ per atom, 12.16 g/cm³", "Neighbours: Ru has 12 Ru (6 at 2.66 and 6 at 2.72 Å) [anticuboctahedron].", "Formation energy: 0.000 eV per atom, from hcp Ru (space group P6_3/mmc).", "Magnetism: no moments. No lower state came from starting with parallel or opposed spins.", "Band gap (optB88-vdW): none, so it is a metal. The density of states at the Fermi level, averaged over about 0.1 eV, is 0.84 per eV per atom."]}, "run_times": {"this_calculation": ["VASP, optB88-vdW single point, 6 runs (light settings): from 18 s (2 atoms, 245 k-points, spin-polarised) to 73 s (4 atoms, 882 k-points, spin-polarised) on 16 vCPUs, summing to 4.2 min.", "The learned potential PET-OMat, finite-difference Hessian to precondition DFT's relaxation, 2 runs (2 atoms): 9 to 11 s each on 4 vCPUs (AMD EPYC).", "VASP, optB88-vdW relaxation, 2 runs (2 atoms, 3 steps): 52 s (2,250 k-points) and 75 s (4,719 k-points) on 16 vCPUs.", "VASP, optB88-vdW single point with band energies (2 atoms, 1,764 k-points, bands at 300 k-points): 34 s on 16 vCPUs (AMD EPYC).", "Together these used 1.8 vCPU-hours."]}}